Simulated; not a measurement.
{"formula": "Mg3MnPd6", "space_group": "P2_1/m", "property": "orbital make-up of the electronic states", "method": {"name": "r²SCAN, with Löwdin's projections of the states", "program": "our DFT code", "known_error": "In our tests on 61 crystals, our DFT code and VASP agreed within 0.05 eV on a centre and 1 point on a share nine times in ten, but another choice of orbitals often changes a share by 10 to 60% of itself, and typically moves a centre by 0.1 eV, or by 0.3 for an early metal's d and 0.7 for a metal's p."}, "notes": ["Our DFT code projects the states on free atoms' orbitals, made orthogonal by Löwdin's method, and our own script averages over energy, so counts and shares are approximate.", "A shell's centre is the mean energy of the middle 80% of its filled states, over all its element's atoms, and its marks are the means around their 10% and 90% points. Its count includes its share of the bonds, so a formally empty shell has one too.", "Energies are from the Fermi level, and states are counted down to −12 eV. A shell may have gaps between its marks, so its centre is a mean and needn't be a level. Weight in a distant band can pull a mark far out, and the centre too.", "Densities of states are of both spins, and are converged to about 5%, except beside narrow peaks and in dips. Those at the Fermi level are averaged over about 0.1 eV, so beside a steep edge they take in its tail.", "The remaining notes are on the crystal's structure and ground state.", "r²SCAN can give a metal moments that are too large, or that the real one lacks, and can choose the wrong order."], "caution": "Some of these results are doubtful; see the notes after them.", "values": {"filled_shells": {"Mn 3d": {"electrons_per_atom": 5.4, "centre_eV": -3.41, "lower_mark_eV": -4.9, "upper_mark_eV": -1.6}, "Pd 4d": {"electrons_per_atom": 9.6, "centre_eV": -2.99, "lower_mark_eV": -4.6, "upper_mark_eV": -1.3}}, "states_at_the_fermi_level_per_eV_per_atom": 0.28, "mean_states_per_eV_per_atom_in_ranges_from_the_fermi_level": {"−1.5 to 0 eV": 0.69, "−0.3 to 0 eV": 0.27, "0 to 0.3 eV": 0.31, "0 to 1.5 eV": 0.38}, "shares_at_the_fermi_level_percent": {"Pd 4d": 35, "Mn 3d": 5, "the rest": 60}, "states_at_the_fermi_level_per_eV_per_atom_of_its_element": {"Mn 3d": 0.14, "Pd 4d": 0.17}}, "structure": {"cell": {"a": 7.56, "b": 4.494, "c": 9.532, "beta": 108.44}, "sites": [["Mg", "2e", 0.0401, 0.25, 0.3875], ["Mg", "2e", 0.275, 0.25, 0.9882], ["Mg", "2e", 0.8605, 0.25, 0.7919], ["Mn", "2e", 0.4532, 0.25, 0.5912], ["Pd", "2e", 0.1578, 0.25, 0.6853], ["Pd", "2e", 0.3498, 0.25, 0.2971], ["Pd", "2e", 0.5655, 0.25, 0.8779], ["Pd", "2e", 0.6514, 0.25, 0.1863], ["Pd", "2e", 0.7493, 0.25, 0.4948], ["Pd", "2e", 0.9579, 0.25, 0.0866]], "relaxed_in": "r²SCAN", "starting_structure": "a calculated one from the Alexandria database"}, "ground_state": {"method": "r²SCAN", "program": "our DFT code", "energy_above_hull_meV_per_atom": 32, "magnetic_order": "antiferromagnetic"}, "notes_on_the_results": {"notes": ["Within 1.5 eV of the Fermi level the density of states, per eV and atom and averaged over about 0.1 eV, is highest (1.39) at −1.30 eV. Within 1.5 eV of the Fermi level it is lowest (0.23) at −0.30 eV.", "The rest of the states lies in shells that aren't named, such as most elements' outer s, or in no orbital, as between the atoms. At the Fermi level it is so large that the named shells are a poor description. Most metals' empty p shells aren't projected on, so their neighbours' counts and shares take in part of that weight."]}, "run_times": {"this_property": ["Our DFT code, r²SCAN single point with density of states (40 atoms, 96 k-points, 600-point k-mesh for the density of states, spin-polarised): 14 min on 16 vCPUs (Intel Xeon)."]}}